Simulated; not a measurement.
{"formula": "AgAsS", "space_group": "Pnma", "property": "lattice thermal conductivity", "of": {"temperature_K": 600}, "method": {"name": "the phonons' Boltzmann equation with three-phonon, four-phonon and isotope scattering, and wave-like tunnelling between branches, on forces from r²SCAN", "program": "The DFT code, phono3py 4.13 and FourPhonon 1.3, with our own scripts for the force constants", "known_error": "In our tests near 300 K, some in PBEsol, crystals that were too anharmonic for this method or had imaginary modes came out at 0.3 to 4 times the measured value."}, "notes": ["The crystal is taken as perfectly ordered, and any mixing of its elements on one kind of site, as in a solid solution, would usually lower the conductivity, and greatly if their masses differ widely.", "Wavevectors q are in the reciprocal axes of the conventional cell.", "The remaining notes are on the crystal's structure and ground state.", "r²SCAN puts Cu's and Ag's filled d levels too high, so such a compound's gap is typically 0.6 to 1.1 eV too narrow, and can close."], "caution": "Some of these results are doubtful; see the notes after them.", "values": {"conductivity_W_per_m_K": null}, "structure": {"cell": {"a": 12.029, "b": 3.863, "c": 6.048}, "sites": [["Ag", "4c", 0.1651, 0.25, 0.066], ["As", "4c", 0.0105, 0.25, 0.3648], ["S", "4c", 0.3431, 0.25, 0.2902]], "relaxed_in": "r²SCAN", "starting_structure": "a calculated one from the Materials Project"}, "ground_state": {"method": "r²SCAN", "program": "dft", "energy_above_hull_meV_per_atom": 17, "magnetic_order": "none"}, "notes_on_the_results": {"notes": ["The conductivity isn't settled, since in displacements as large as thermal motion's at 600 K the cubic forces are 30.9% of the harmonic ones, and we trust force constants of the lattice at rest only up to 30%. The fitted force constants give no imaginary phonon.", "Its phonons' widths are on average 14.5% of their frequencies, where we trust this perturbation theory only up to 8%. Without four-phonon scattering, whose calculated rates are unsure once they are so high, the mean width would be 9.4%. The solution itself came to 0.55 W/(m K), as a mean over directions. That and the figures below may be far off, and count as no values. In our tests, crystals that were too anharmonic mostly came out at 0.4 to 0.9 times their measured conductivities, but CuI at 4 times. The force constants were fitted to the forces in 118 randomly displaced supercells, without the long-range forces of Born charges, for which the crystal's gap in r²SCAN is too narrow.", "By direction, the solution came to 0.41 W/(m K) along a, 0.78 along b and 0.45 along c.", "The heat capacity is 1.74 MJ/(m³ K). In displacements as large as classical thermal motion's, the cubic forces are 31% of the harmonic ones. The strongest bonds set that figure, which says little of a loosely held atom. Over all the modes, most of which carry little heat, the phonons' widths are on average 14.5% of their frequencies, and would be 9.4% without four-phonon scattering. Four-phonon collisions make 38% of the scattering of those that carry the heat.", "Half of the heat is carried by phonons below 40 cm⁻¹, and nine tenths below 115, in a spectrum that reaches 393 and whose widest gap runs from 280 to 364. Half is carried by free paths of over 3.0 nm, in modes that hold 1.5% of the heat capacity. Half is carried by phonons that are faster than 1.7 km/s, and half by those that live longer than 1.9 ps. These medians follow whichever modes still carry the heat, so more scattering can raise them.", "By frequency, in steps of 25 cm⁻¹ from zero, the shares of the heat are 40, 24, 15, 7, 5, 1, 0, 2 and 2%, with 4% above 225. By branch, counted from the lowest at each wavevector, the first 6 carry 13, 20, 4, 10, 4 and 3%, and the other 30 together 46%.", "These are the 8 modes with the largest shares of the heat on this mesh of 675 wavevectors, each with its number of equivalent wavevectors, its frequency, speed and lifetime, and their joint share: branch 2 at q = (0, 1/15, 0), ×2, 11 cm⁻¹, 1.9 km/s, 68 ps, 5.5%; branch 4 at q = (1/5, 0, 0), ×2, 22 cm⁻¹, 3.6 km/s, 11 ps, 3.1%; branch 2 at q = (1/5, 0, 1/9), ×4, 13 cm⁻¹, 1.6 km/s, 27 ps, 2.6%; branch 2 at q = (0, 0, 1/9), ×2, 12 cm⁻¹, 1.9 km/s, 27 ps, 2.4%; branch 4 at q = (0, 0, 1/9), ×2, 24 cm⁻¹, 3.8 km/s, 6.1 ps, 2.2%; branch 2 at q = (1/5, 0, 0), ×2, 11 cm⁻¹, 1.9 km/s, 27 ps, 2.0%; branch 4 at q = (0, 1/15, 0), ×2, 20 cm⁻¹, 3.2 km/s, 8.0 ps, 1.9%; branch 1 at q = (1/5, 0, 1/9), ×4, 13 cm⁻¹, 1.7 km/s, 16 ps, 1.7%. The modes nearest Γ also stand for the longer waves that the mesh misses, so their shares, and those of the lowest frequencies, depend on the mesh. The four-phonon rates are sampled at random, so the lifetime and share of a mode that is scattered mostly that way can be far off.", "It would be 50% higher without four-phonon scattering, the same with one isotope of each element, and 1% lower by relaxation times, which treat every collision as resisting the flow. Tunnelling between modes gives 36% of it, or 0.19 W/(m K), which is left out of the shares of the heat above. Our own correction for the longest sound waves, which phono3py's mesh samples poorly, gives 8% of the conductivity. In grains of 100 nm, whose walls scatter every phonon, it is 0.50 W/(m K), or 91% as much. Of the heat in those grains, tunnelling aside, half is carried below 46 cm⁻¹ and nine tenths below 140, and the lowest three branches carry 32%. With the bulk crystal's tunnelling, the conductivity within such a grain is 0.37 W/(m K) along a, 0.72 along b and 0.41 along c. Tunnelling isn't calculated again for the mean values without four-phonon scattering, with one isotope of each element and in grains, but is held at 0.19 W/(m K).", "By the fitted force constants, the lowest optical mode at Γ is 15 cm⁻¹, moving the atoms mostly along b, with 68% of its kinetic energy on Ag, 18% on As and 14% on S; and the lowest mode of the waves that double the cell, at q = (1/2, 0, 0), is 11 cm⁻¹, moving the atoms mostly along b, with 57% of its kinetic energy on Ag, 28% on As and 14% on S. Under 40 cm⁻¹ the fit can be off by tens of cm⁻¹, and can hide a weak instability.", "At 600 K its phonons are strongly damped. Heat then also shifts their frequencies, which is left out, and can change the value by a third or more.", "A separate calculation of its harmonic spectrum, by frozen waves, found no imaginary mode at its own wavevectors."]}, "run_times": {"this_property": ["Drawing of randomly displaced supercells: 1 s on 4 vCPUs (AMD EPYC).", "r²SCAN single point, 122 runs: from 19 s (36 atoms, 24 k-points) to 88 s (60 atoms, 36 k-points) on 16 vCPUs (AMD EPYC), summing to 74 min.", "phono3py and FourPhonon, phonon Boltzmann transport with three-phonon scattering and randomly sampled four-phonon processes, after a fit of force constants to given forces (12 atoms, 675 three-phonon q-points): 3.1 min on 16 vCPUs (AMD EPYC).", "Together these used 21 vCPU-hours."]}}